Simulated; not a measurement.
{"formula": "SiS2", "space_group": "Pna2_1", "property": "effective masses", "method": {"name": "r²SCAN without spin–orbit coupling or phonons, as the bare bands' conductivity masses, averaged over each edge's carriers at 300 K", "program": "The DFT code and BoltzTraP2 26.3.1", "known_error": "In our tests against HSE06 with spin–orbit coupling, r²SCAN's mean masses were 8% off for the electrons of 12 semiconductors and 13% off for the holes of nine, which were mostly too light."}, "notes": ["A carrier's mass is the harmonic mean over directions.", "The distance to the next band is the least at one k-point, among the states within 0.1 eV of the edge.", "Coordinates of k are in the reciprocal axes of the conventional cell.", "The remaining notes are on the crystal's structure and ground state.", "The gap in r²SCAN is typically 20 to 30% too narrow, by our tests."], "caution": "The crystal's structure or ground state is in some doubt; see the notes after the results.", "structure": {"cell": {"a": 5.886, "b": 7.792, "c": 5.796}, "sites": [["Si", "4a", 0.0685, 0.1247, 0], ["S", "4a", 0.0473, 0.1152, 0.3699], ["S", "4a", 0.0858, 0.6432, 0.385]], "relaxed_in": "r²SCAN", "starting_structure": "a calculated one from the Open Quantum Materials Database"}, "values": {"electron_mass_mₑ": 1.1, "electron_masses_by_direction_mₑ": {"along c": 0.63, "along b": 1.3, "along a": 2.7}, "electron_density_of_states_mass_mₑ": 4.8, "effective_density_of_conduction_states_at_300_K_per_cm3": 2.7e+20, "conduction_bottom_at": "near k = (0.08, 0, 0.36)", "distance_to_the_next_conduction_band_eV": 0.0, "hole_mass_mₑ": 1.8, "hole_masses_by_direction_mₑ": {"along c": 0.95, "along b": 2.6, "along a": 4.5}, "hole_density_of_states_mass_mₑ": 3.8, "effective_density_of_valence_states_at_300_K_per_cm3": 1.8e+20, "valence_top_at": "zone-boundary point k = (0, 0.5, 0.5)", "distance_to_the_next_valence_band_eV": 0.0}, "ground_state": {"method": "r²SCAN", "program": "dft", "energy_above_hull_meV_per_atom": 49, "magnetic_order": "none"}, "notes_on_the_results": {"notes": ["Two bands meet at the valence top, to within 5 meV.", "The remaining notes are on the crystal's structure and ground state.", "The crystal lies 49 meV per atom above another structure of this formula, one built by analogy with a form of GeS₂, in space group P2_1/c, whose strongest bonds, judged by their lengths, form layers.", "Another structure of this formula, a measured one (COD 1010272) in space group Ibam, whose strongest bonds, judged by their lengths, form chains, lies 48 meV per atom below the crystal."]}, "run_times": {"this_property": ["r²SCAN single point with band energies, 2 runs (12 atoms, 36 k-points): 7 s (bands at 2 k-points) and 14 s (bands at 45 k-points) on 4 vCPUs (AMD EPYC).", "r²SCAN single point with band energies, 5 runs (12 atoms, 36 k-points): from 9 s (bands at 249 k-points) to 17 s (bands at 320 k-points) on 16 vCPUs (AMD EPYC), summing to 65 s.", "BoltzTraP2, band interpolation and Boltzmann transport (12 atoms, 8 bands, 765 irreducible k-points): 20 s on 4 vCPUs (AMD EPYC).", "Together these used 20 vCPU-minutes."]}}